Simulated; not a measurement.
{"formula": "La3Sc2Zn3", "space_group": "Immm", "property": "plasma frequency and Fermi velocity", "method": {"name": "r²SCAN", "program": "The DFT code and BoltzTraP2 26.3.1", "known_error": "In our tests on 28 metals, its plasma frequencies missed the measured ones by 13% in the median and were mostly too high, most of all in the magnets Fe and FeSn, at 1.7 and 2.6 times the measured."}, "notes": ["BoltzTraP2 interpolated the bands from 3127 irreducible k-points. The sums over the Fermi surface are at 300 K, without spin–orbit coupling. The plasma frequency is Drude's, unscreened. All electrons are taken to have one mean free path λ, which isn't calculated. Correlations that make electrons heavier are left out.", "These are the figures of the magnetic order that is given, and can change much with that order."], "caution": "The crystal's structure or ground state is in some doubt; see the notes after the results.", "structure": {"cell": {"a": 3.612, "b": 5.338, "c": 21.46}, "sites": [["La", "2a", 0, 0, 0], ["La", "4j", 0.5, 0, 0.3777], ["Sc", "4i", 0, 0, 0.2343], ["Zn", "2c", 0.5, 0.5, 0], ["Zn", "4j", 0.5, 0, 0.1339]], "relaxed_in": "r²SCAN", "starting_structure": "a calculated one from the Alexandria database"}, "values": {"plasma_frequency_eV": 2.08, "rms_fermi_velocity_1e5_m_per_s": 2.12, "resistivity_times_mean_free_path_1e-16_ohm_m2": 26.4, "lowest_plasma_frequency_eV": 1.23, "highest_plasma_frequency_eV": 2.76, "resistivity_times_mean_free_path_along_best_axis_1e-16_ohm_m2": 15.9, "resistivity_times_mean_free_path_along_worst_axis_1e-16_ohm_m2": 59.1}, "ground_state": {"method": "r²SCAN", "program": "dft", "energy_above_hull_meV_per_atom": 67, "magnetic_order": "antiferromagnetic", "kind_of_order_is_decided_in_this_method": false}, "notes_on_the_results": {"notes": ["The plasma frequency is 2.76 eV along a, 1.96 along b and 1.23 along c, with a root mean square of 2.08. On their own k-mesh, these sums have 0.95 states per eV and atom at the Fermi level.", "The resistivity times λ is 15.9 × 10⁻¹⁶ Ω m² along a, 29.7 along b and 59.1 along c, with a harmonic mean of 26.4.", "The remaining notes are on the crystal's structure and ground state.", "The magnetic order is undecided, since the lowest states are too close to rank with confidence. DFT often gives a metal weak moments that the real one lacks, so this one's may not be real."]}, "run_times": {"this_property": ["r²SCAN single point with band energies, 14 runs (16 atoms, 240 k-points, spin-polarised): from 87 s (bands at 64 k-points) to 2.8 min (bands at 625 k-points) on 16 vCPUs (AMD EPYC), summing to 33 min.", "BoltzTraP2, band interpolation and Boltzmann transport, 5 runs (16 atoms, 24 bands): from 6 s (64 irreducible k-points) to 93 s (3,127 irreducible k-points) on 4 vCPUs (AMD EPYC), summing to 2.1 min.", "Together these used 8.9 vCPU-hours."]}}